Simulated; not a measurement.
{"what": "The least recoil energy that knocks Cl off a surface, as in sputtering and in the ion step of plasma atomic layer etching", "surface": "Si(100)-(2×1), with one H on each dimer atom, then modified (added HCl: 4 in the cell, or 3.4 per nm²)", "kick": "It's given to the Cl atom, along the outward normal.", "series": "Other records change the material, its ending, the modifier, its coverage, the kicked atoms or the angle.", "method": "Born–Oppenheimer molecular dynamics in plane-wave PAW DFT, with r²SCAN in VASP, a cutoff of 400 eV and no dipole correction. It has a shifted 2×2 mesh, Gaussian smearing of 0.08 eV, whose free energy it follows, and the PAW files Cl, H and Si.", "search": "The kicked atoms are given one common velocity, and the rest start still, at 0 K. Velocity Verlet moves them on VASP's forces, with no thermostat and a time step that keeps each move under about 0.1 Å. As bonds stretch, the electrons are solved again from spin-polarised starts, and a lower state is taken. A trial near the threshold then goes back to about where that state became the lower. The energy that it still gains is added to the outward motion of the kicked atoms and their ligands. A trial ends once the leading atom has turned back, or has come clear, with whatever it carries, by 2.5 Å more than the covalent radii's sum and at least 4 Å, or by 0.8 Å less once it's over the whole slab and pulled by under 0.2 eV/Å. One that does neither in 1.6 ps or 700 steps, or that nears the slab's next image, counts as not leaving. One that is clear counts as leaving if it has energy to spare. That is its kinetic energy along the normal, less the binding that remains and the numerical drift of the total energy, of which a hot molecule, or one with atoms that weren't kicked, is charged only its rise's share. The binding comes from the slab and the fragment calculated apart, each neutral and as it stands. Kicks are tried until one that takes it off and one that doesn't lie within 6%. That assumes that a stronger kick never does less, which can fail where the atom runs into others or can take them with it. Where that seemed likely, a weaker kick was tried too.", "limits": "This is one site and one direction, and counts only the first flight. What leaves is taken to be neutral, and the electrons stay in their lowest state that was found. Their total spin is free to change, which a real flight may be too quick for, and would then cost more. There are no vibrations, which would spread the threshold, and no spin–orbit coupling, which would lower it for a heavy open-shell atom. It isn't the ion energy at which sputtering begins, since an ion passes on only part of its energy, and that has to be turned outwards.", "check_against_measurements": "Three thresholds in r²SCAN were checked against electron-beam damage. A threshold's largest part is the energy to free an atom, which was checked by 24 elements' cohesive energies, without zero-point or spin–orbit terms. In r²SCAN those are a mean of 0.36 eV (6%) off, and the differences between elements 0.51 eV (25%), of which 94% have the right sign. The three thresholds meet the marks that were set beforehand, but those differences miss theirs, of 20%, so a comparison between elemental solids is rough. Its bonds to other elements weren't checked.", "slab": "Cl₄H₂₈Si₅₆, over 118 Å². The slab was cut from the bulk crystal, with 7 atomic layers and an H-capped back. The lowest 2 layers and their H are held. Of the surface before its modification: This is the flat monohydride, whereas a wafer that was last cleaned in HF is rougher and richer in H. The modified layer is the lowest, in r²SCAN+rVV10 in our DFT code, of those that learned potentials proposed after 10,032 trial structures. A plasma leaves a layer that is less ordered, and often thicker. Its lattice is r²SCAN+rVV10's, from our DFT code. Its free atoms were relaxed in r²SCAN in VASP, to a largest force of 0.03 eV/Å.", "threshold_in_r²SCAN": {"eV": 4.64, "between_eV": [4.538, 4.685], "found": "where the spare energy vanishes, by interpolation", "the_Cl_leaves_just_above_it_as": "Cl₃Si"}, "the_kicked_atoms": {"about": "In r²SCAN, before the kick. Bonds are judged by distance, up to 1.25 times the covalent radii's sum, but none is counted between a compound's cations, and only one for an H on a non-metal. Bader's charges scatter by about 0.1 e between like atoms, and divide a bond between the host's own atoms unreliably.", "kicked_mass_Da": 35.5, "depth_of_the_Cl_under_the_highest_atom_Å": 0.0, "bonds_to_the_rest_Å": {"Cl–Si": [2.05]}, "Bader_charges_e": {"the_kicked_Cl": -0.73, "mean_of_the_atoms_that_hold_it": {"Si": 1.88}}, "the_slab's_gap_on_these_k_points_eV": 1.9}, "frozen_removal_energy": {"about": "The energy to take the kicked atoms far away with every atom frozen, theirs and the slab's, as single points on the r²SCAN structure. The slab and the free atoms are each neutral, and each the lowest that a few starting spins led to. The other methods start from r²SCAN's electronic states, and only rVV10 has long-range dispersion. Nothing relaxes, so it's more than a desorption energy.", "eV": {"r²SCAN": 4.45, "r²SCAN+rVV10": 4.54, "PBEsol": 4.71, "RPBE": 4.19, "HSE06": 4.46}, "the_methods": "agree that it costs energy", "spread_eV": 0.52, "spread_%_of_r²SCAN's": 11.7, "moments_in_r²SCAN_μB": {"free Cl": 1, "the slab that is left": 1.0}}, "trials_in_r²SCAN": [{"kick_eV": 4.123, "outcome": "the Cl turned back", "after_fs": 143, "steps_calculated": 66, "highest_rise_Å": 2.18, "gained_by_changes_of_spin_state_eV": 0.01, "drift_of_the_total_energy_%_of_the_kick": 1.0}, {"kick_eV": 4.395, "outcome": "the Cl turned back", "after_fs": 162, "steps_calculated": 77, "highest_rise_Å": 2.31, "gained_by_changes_of_spin_state_eV": 0.04, "drift_of_the_total_energy_%_of_the_kick": 0.9}, {"kick_eV": 4.538, "outcome": "Cl₃Si comes clear, but would fall back", "after_fs": 192, "steps_calculated": 95, "highest_rise_Å": 2.65, "kinetic_energy_along_the_normal_eV": 0.07, "binding_that_remains_eV": 0.16, "spare_eV": -0.09, "gained_by_changes_of_spin_state_eV": 0.02, "drift_of_the_total_energy_%_of_the_kick": 0.7}, {"kick_eV": 4.685, "outcome": "Cl₃Si leaves", "after_fs": 181, "steps_calculated": 86, "highest_rise_Å": 2.7, "kinetic_energy_along_the_normal_eV": 0.17, "binding_that_remains_eV": 0.12, "spare_eV": 0.04, "gained_by_changes_of_spin_state_eV": 0.02, "drift_of_the_total_energy_%_of_the_kick": 0.7}, {"kick_eV": 5.323, "outcome": "Cl₃Si leaves", "after_fs": 135, "steps_calculated": 66, "highest_rise_Å": 2.78, "drift_of_the_total_energy_%_of_the_kick": 0.6}, {"kick_eV": 6.193, "outcome": "Cl₃Si leaves", "after_fs": 128, "steps_calculated": 70, "highest_rise_Å": 2.98, "kinetic_energy_along_the_normal_eV": 0.59, "binding_that_remains_eV": 0.09, "spare_eV": 0.48, "gained_by_changes_of_spin_state_eV": 0.03, "drift_of_the_total_energy_%_of_the_kick": 0.8}, {"kick_eV": 6.534, "outcome": "Cl₃Si leaves", "after_fs": 127, "steps_calculated": 62, "highest_rise_Å": 3.34, "kinetic_energy_along_the_normal_eV": 0.61, "binding_that_remains_eV": 0.19, "spare_eV": 0.41, "gained_by_changes_of_spin_state_eV": 0.02, "drift_of_the_total_energy_%_of_the_kick": 0.4}], "the_slowest_flight_that_left": {"about": "In r²SCAN, after the kick of 4.685 eV. The rise, the kinetic energy and the pull are along the normal, for the centre of mass of the kicked atoms with any ligands that hung on them, less any that have broken away. Their moment is that within the PAW spheres, which hold only part of it.", "columns": ["fs", "rise_Å", "kinetic_energy_eV", "the_cell's_potential_energy_eV", "pull_back_eV_per_Å", "moment_μB"], "rows": [[10.31, 0.51, 4.06, 0.57, 2.06, 0.0], [22.53, 1.04, 2.82, 1.46, 2.52, 0.0], [37.93, 1.56, 1.48, 2.21, 2.62, 0.0], [59.93, 2.0, 0.27, 2.79, 2.77, 0.0], [136.93, 2.5, 0.01, 3.6, 1.52, 0.07]], "hardest_pull_eV_per_Å": 2.78, "at_a_rise_of_Å": 1.98, "as_Cl₃Si_comes_clear": {"angle_from_the_normal_deg": 37, "kinetic_energy_of_its_sideways_motion_eV": 0.1, "kinetic_energy_of_its_rotation_and_vibration_eV": 0.58, "kinetic_energy_of_the_slab_eV": 0.35, "largest_move_of_an_atom_of_the_slab_Å": 0.59}}, "least_energy_of_a_particle_that_could_give_the_kick": {"about": "By the kinematics of one elastic head-on collision, from the r²SCAN threshold. They hold only for one direct hit from behind the atom, as by an electron that has crossed a thin foil, and aren't thresholds for a plasma's ions.", "an_ion_eV": {"He": 12.7, "Ne": 5.02, "Ar": 4.66, "Kr": 5.55, "Xe": 6.93}, "an_electron_keV": 70.1}, "tests_of_the_method": {"The frozen removal energy in r²SCAN on a Γ-centred 3×3 mesh": {"eV": 4.45, "difference_eV": 0.0, "difference_%": 0.0}, "The frozen removal energy in r²SCAN with harder or semicore PAW files at 600 eV": {"eV": 4.5, "difference_eV": 0.04, "difference_%": 1.0}}, "structure": {"about": "In Å, with atoms counted from 0.", "cell": [[10.872, 0.0, 0.0], [0.0, 10.872, 0.0], [0.0, 0.0, 26.4]], "symbols": ["Si", "Si", "Si", "Si", "Si", "Si", "Si", "Si", "Si", "Si", "Si", "Si", "Si", "Si", "Si", "Si", "H", "H", "H", "H", "H", "H", "H", "H", "H", "H", "H", "H", "H", "H", "H", "H", "Si", "Si", "Si", "Si", "Si", "Si", "Si", "Si", "Si", "Si", "Si", "Si", "Si", "Si", "Si", "Si", "Si", "Si", "Si", "Si", "Si", "Si", "Si", "Si", "Si", "Si", "Si", "Si", "H", "Cl", "Cl", "H", "H", "H", "H", "Si", "Si", "Si", "Si", "Si", "Si", "Si", "Si", "Si", "Si", "Si", "Si", "H", "H", "H", "H", "Cl", "H", "Cl", "H", "H"], "positions": [[5.436, 5.436, 2.928], [8.154, 8.154, 2.928], [5.436, 0.0, 2.928], [8.154, 2.718, 2.928], [0.0, 5.436, 2.928], [2.718, 8.154, 2.928], [0.0, 0.0, 2.928], [2.718, 2.718, 2.928], [9.513, 6.795, 4.287], [1.359, 9.513, 4.287], [9.513, 1.359, 4.287], [1.359, 4.077, 4.287], [4.077, 6.795, 4.287], [6.795, 9.513, 4.287], [4.077, 1.359, 4.287], [6.795, 4.077, 4.287], [4.63, 4.63, 2.006], [6.242, 6.242, 2.006], [7.348, 7.348, 2.006], [8.959, 8.959, 2.006], [4.632, 10.068, 2.0], [6.239, 0.804, 2.0], [7.35, 1.914, 2.0], [8.957, 3.522, 2.0], [0.804, 6.239, 2.0], [10.068, 4.632, 2.0], [3.522, 8.957, 2.0], [1.914, 7.35, 2.0], [0.806, 0.806, 2.006], [10.066, 10.066, 2.006], [1.912, 1.912, 2.006], [3.524, 3.524, 2.006], [8.163, 5.439, 5.648], [0.007, 8.151, 5.65], [8.156, -0.001, 5.644], [10.846, 2.728, 5.643], [2.721, 5.433, 5.637], [5.436, 8.166, 5.648], [2.723, 10.852, 5.645], [5.438, 2.712, 5.643], [1.377, 6.79, 7.007], [4.081, 9.508, 7.039], [1.323, 1.332, 6.952], [4.075, 4.074, 6.988], [6.823, 6.827, 6.989], [9.518, 9.516, 7.004], [6.795, 1.35, 7.008], [9.502, 4.085, 7.04], [0.023, 5.45, 8.381], [2.727, 8.129, 8.403], [-0.004, 0.001, 8.369], [2.66, 2.686, 8.277], [5.458, 5.466, 8.302], [8.163, 8.189, 8.382], [4.102, 6.731, 9.745], [9.584, 6.871, 9.714], [1.37, 9.525, 9.726], [1.399, 4.058, 9.699], [3.2, 4.913, 10.952], [11.049, 8.056, 11.075], [10.37, 8.728, 12.211], [6.173, 7.064, 14.448], [3.146, 8.099, 13.694], [2.418, 0.314, 12.322], [2.819, 5.255, 12.35], [6.777, 6.856, 11.261], [11.755, 1.811, 11.867], [5.426, 0.028, 8.4], [8.113, 2.719, 8.388], [6.791, 9.536, 9.762], [4.008, 1.412, 9.698], [6.665, 4.038, 9.711], [9.494, 1.36, 9.718], [5.708, 7.87, 11.029], [2.911, -0.162, 11.008], [4.874, 3.185, 10.948], [5.128, 8.357, 13.254], [8.032, 11.023, 11.089], [0.037, 2.692, 11.025], [7.087, 12.022, 11.654], [7.484, 4.803, 10.674], [3.982, -1.16, 11.283], [5.252, 2.816, 12.341], [-1.061, 3.833, 12.361], [8.728, 10.348, 12.212], [5.632, 10.26, 13.814], [8.782, 6.032, 10.628], [12.009, 7.064, 11.629]], "held_atoms": [0, 1, 2, 3, 4, 5, 6, 7, 8, 9, 10, 11, 12, 13, 14, 15, 16, 17, 18, 19, 20, 21, 22, 23, 24, 25, 26, 27, 28, 29, 30, 31], "kicked_atoms": [61], "direction_of_the_kick": [0, 0, 1], "moves_of_over_0.2_Å_by_the_end_of_the_trial_at_4.685_eV": {"Cl 61": [-1.59, 1.95, 2.7], "Cl 62": [0.24, -0.66, 0.85], "H 65": [-0.18, 0.14, 0.55], "Si 76": [-0.13, 0.2, 1.87], "H 81": [-0.06, -0.01, 0.36], "Cl 85": [0.58, -0.18, 0.7]}}, "run_times": ["r²SCAN relaxation in VASP (88 atoms): 245 s on 32 vCPUs (Intel Xeon).", "single point in VASP (r²SCAN), 11 runs (84 to 88 atoms): 62 to 526 s each on 32 vCPUs (AMD EPYC, Intel Xeon).", "single points of a free atom or molecule in VASP, in several spin states (r²SCAN), 7 runs (1 to 4 atoms): 31 to 68 s each on 16 vCPUs (AMD EPYC).", "a leg of a r²SCAN trajectory in VASP, 14 runs (88 atoms): 542 to 4,698 s each on 32 vCPUs (AMD EPYC, Intel Xeon).", "single points in VASP (r²SCAN, r²SCAN+rVV10, PBEsol, RPBE), 2 runs (87 to 88 atoms): 247 to 1,017 s each on 32 vCPUs (AMD EPYC, Intel Xeon).", "single points of a free atom or molecule in VASP, in several spin states (r²SCAN, r²SCAN+rVV10, PBEsol, RPBE) (1 atoms): 41 s on 16 vCPUs (AMD EPYC).", "r²SCAN single point in VASP, with Bader's charges by critic2 (88 atoms): 129 s on 32 vCPUs (AMD EPYC).", "single points in VASP (r²SCAN, HSE06), 2 runs (87 to 88 atoms): 1,011 to 1,273 s each on 32 vCPUs (AMD EPYC).", "single points of a free atom or molecule in VASP, in several spin states (r²SCAN, HSE06) (1 atoms): 42 s on 16 vCPUs (Intel Xeon)."]}